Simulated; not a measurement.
{"formula": "Zr2ON2", "space_group": "P1", "property": "effective masses", "method": {"name": "r²SCAN without spin–orbit coupling or phonons, as the bare bands' conductivity masses, averaged over each edge's carriers at 300 K", "program": "The DFT code and BoltzTraP2 26.3.1", "known_error": "In our tests against HSE06 with spin–orbit coupling, r²SCAN's mean masses were 8% off for the electrons of 12 semiconductors and 13% off for the holes of nine, which were mostly too light."}, "notes": ["A carrier's mass is the harmonic mean over directions.", "The distance to the next band is the least at one k-point, among the states within 0.1 eV of the edge.", "Coordinates of k are in the reciprocal axes of the conventional cell.", "The remaining notes are on the crystal's structure and ground state.", "The gap in r²SCAN is typically 20 to 30% too narrow, by our tests."], "caution": "The crystal's structure or ground state is in some doubt; see the notes after the results.", "values": {"electron_mass_mₑ": 0.75, "electron_masses_by_direction_mₑ": {"at 8° from [011]": 0.63, "at 11° from [110]": 0.76, "at 10° from [101]": 0.91}, "electron_density_of_states_mass_mₑ": 0.76, "effective_density_of_conduction_states_at_300_K_per_cm3": 1.6e+19, "conduction_bottom_at": "Γ", "distance_to_the_next_conduction_band_eV": 0.64, "hole_mass_mₑ": 1.7, "hole_masses_by_direction_mₑ": {"at 19° from [011]": 1.0, "at 26° from c": 2.1, "at 22° from [110]": 3.4}, "hole_density_of_states_mass_mₑ": 1.7, "effective_density_of_valence_states_at_300_K_per_cm3": 5.4e+19, "valence_top_at": "zone-boundary point k = (0.5, −0.5, 0.5)", "distance_to_the_next_valence_band_eV": 0.05}, "structure": {"cell": {"a": 8.776, "b": 8.782, "c": 8.79, "alpha": 109.61, "beta": 109.26, "gamma": 109.42}, "sites": [["Zr", "1a", 0, 0, 0], ["Zr", "1a", 0.0065, 0.5077, 0.5011], ["Zr", "1a", 0.042, 0.7749, 0.3109], ["Zr", "1a", 0.217, 0.7411, 0.031], ["Zr", "1a", 0.246, 0.5297, 0.2721], ["Zr", "1a", 0.259, 0.0361, 0.786], ["Zr", "1a", 0.299, 0.3187, 0.5344], ["Zr", "1a", 0.4642, 0.2857, 0.2518], ["Zr", "1a", 0.5001, 0.5631, 0.0586], ["Zr", "1a", 0.5091, 0.062, 0.5622], ["Zr", "1a", 0.5448, 0.7927, 0.8242], ["Zr", "1a", 0.7183, 0.2472, 0.0305], ["Zr", "1a", 0.7448, 0.0232, 0.275], ["Zr", "1a", 0.7568, 0.5435, 0.7828], ["Zr", "1a", 0.8021, 0.8298, 0.5493], ["Zr", "1a", 0.9718, 0.2835, 0.7458], ["O", "1a", 0.0304, 0.2589, 0.5195], ["O", "1a", 0.2402, 0.0722, 0.5475], ["O", "1a", 0.27, 0.0008, 0.0225], ["O", "1a", 0.2826, 0.5744, 0.5557], ["O", "1a", 0.5312, 0.5694, 0.3301], ["O", "1a", 0.7269, 0.2736, 0.3002], ["O", "1a", 0.7717, 0.3066, 0.832], ["O", "1a", 0.7864, 0.795, 0.2717], ["N", "1a", 0.0192, 0.7626, 0.5542], ["N", "1a", 0.0335, 0.0809, 0.7979], ["N", "1a", 0.2182, 0.266, 0.2534], ["N", "1a", 0.2247, 0.4882, 0.0132], ["N", "1a", 0.2978, 0.8054, 0.3199], ["N", "1a", 0.4811, 0.987, 0.7656], ["N", "1a", 0.4855, 0.8133, 0.0509], ["N", "1a", 0.4977, 0.3049, 0.0177], ["N", "1a", 0.5123, 0.5201, 0.8142], ["N", "1a", 0.5297, 0.2907, 0.5098], ["N", "1a", 0.7168, 0.0269, 0.5132], ["N", "1a", 0.7407, 0.7589, 0.7341], ["N", "1a", 0.8002, 0.0463, 0.0597], ["N", "1a", 0.9807, 0.7741, 0.0558], ["N", "1a", 0.9827, 0.497, 0.2348], ["N", "1a", 0.9942, 0.5405, 0.7479]], "relaxed_in": "r²SCAN", "starting_structure": "a calculated one from the Materials Project"}, "ground_state": {"method": "r²SCAN", "program": "dft", "energy_above_hull_meV_per_atom": 6, "magnetic_order": "none"}, "notes_on_the_results": {"notes": ["The remaining notes are on the crystal's structure and ground state.", "The crystal lies 6 meV per atom above another structure of this formula, one from the Materials Project in space group P1 too but with its atoms arranged differently."]}, "run_times": {"this_property": ["r²SCAN single point with band energies, 5 runs (40 atoms, 3×3×3 k-mesh): from 35 s (bands at 63 k-points) to 7.2 min (bands at 320 k-points) on 16 vCPUs, summing to 19 min.", "BoltzTraP2, band interpolation and Boltzmann transport (40 atoms, 6 bands, 587 irreducible k-points): 6 s on 4 vCPUs (AMD EPYC).", "Together these used 5.0 vCPU-hours."]}}